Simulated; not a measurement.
{"formula": "K4InI5", "space_group": "I4/mmm", "property": "band gap", "method": {"name": "HSE06, without phonons or spin–orbit coupling, but for the values that name the coupling", "program": "dft", "known_error": "In our tests on 31 oxides and halides of Zn, Cd, Ga, In, Ge, Sn or Sb, HSE06's gap was nearly always narrower than the measured one, by 0.55 eV on average."}, "notes": ["The change that spin–orbit coupling makes to the gap is from HSE06 made self-consistent with it.", "Coordinates of k are in the reciprocal axes of the conventional cell."], "values": {"band_gap_eV": 2.48, "gap_type": "direct", "valence_top_at": "zone-boundary point k = (0.5, 0, 0.5)", "conduction_bottom_at": "zone-boundary point k = (0.5, 0, 0.5)", "least_direct_gap_eV": 2.48, "band_gap_with_spin_orbit_eV": 2.4, "least_direct_gap_with_spin_orbit_eV": 2.4}, "structure": {"cell": {"a": 4.934, "c": 34.964}, "sites": [["K", "4e", 0, 0, 0.2], ["K", "4e", 0, 0, 0.4006], ["In", "2a", 0, 0, 0], ["I", "2b", 0, 0, 0.5], ["I", "4e", 0, 0, 0.0996], ["I", "4e", 0, 0, 0.3002]], "relaxed_in": "r²SCAN+rVV10", "starting_structure": "a calculated one from the Alexandria database"}, "ground_state": {"method": "r²SCAN+rVV10", "program": "dft", "energy_above_hull_meV_per_atom": 14, "band_gap_eV": 2.13, "band_gap_with_spin_orbit_eV": 2.06, "magnetic_order": "none"}, "run_times": {"this_property": ["HSE06 single point with band energies (10 atoms, 25 k-points, bands at 1 k-point): 10 s on 16 vCPUs (AMD EPYC).", "HSE06+SOC single point with band energies (10 atoms, 25 k-points, bands at 1 k-point): 48 s on 32 vCPUs (Intel Xeon).", "Together these used 28 vCPU-minutes."]}}